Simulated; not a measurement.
{"formula": "AgAu2Al2", "space_group": "P-1", "property": "plasma frequency and Fermi velocity", "method": {"name": "r²SCAN", "program": "The DFT code and BoltzTraP2 26.3.1", "known_error": "In our tests on 28 metals, its plasma frequencies missed the measured ones by 13% in the median and were mostly too high, most of all in the magnets Fe and FeSn, at 1.7 and 2.6 times the measured."}, "notes": ["BoltzTraP2 interpolated the bands from 1784 irreducible k-points. The sums over the Fermi surface are at 300 K, without spin–orbit coupling. The plasma frequency is Drude's, unscreened. All electrons are taken to have one mean free path λ, which isn't calculated. Correlations that make electrons heavier are left out."], "values": {"plasma_frequency_eV": 5.48, "rms_fermi_velocity_1e5_m_per_s": 9.45, "resistivity_times_mean_free_path_1e-16_ohm_m2": 16.7, "lowest_plasma_frequency_eV": 4.85, "highest_plasma_frequency_eV": 6.34, "resistivity_times_mean_free_path_along_best_axis_1e-16_ohm_m2": 12.8, "resistivity_times_mean_free_path_along_worst_axis_1e-16_ohm_m2": 20.8}, "structure": {"cell": {"a": 5, "b": 5.04, "c": 7.148, "alpha": 78.62, "beta": 75.91, "gamma": 78.5}, "sites": [["Ag", "2i", 0.1231, 0.2398, 0.1999], ["Au", "2i", 0.1181, 0.2566, 0.6127], ["Au", "2i", 0.4662, 0.4256, 0.8228], ["Al", "2i", 0.2931, 0.9308, 0.9112], ["Al", "2i", 0.3345, 0.7766, 0.5089]], "relaxed_in": "r²SCAN", "starting_structure": "a calculated one from the Alexandria database"}, "ground_state": {"method": "r²SCAN", "program": "dft", "energy_above_hull_meV_per_atom": 84, "magnetic_order": "none"}, "notes_on_the_results": {"notes": ["The plasma frequency is 6.34 eV at 22° from [1−10], 5.13 at 14° from [10−1] and 4.85 at 15° from [111], with a root mean square of 5.48. On their own k-mesh, these sums have 0.22 states per eV and atom at the Fermi level.", "The resistivity times λ is 12.8 × 10⁻¹⁶ Ω m² at 18° from [1−10], 18.7 at 13° from [11−1] and 20.8 at 13° from [011], with a harmonic mean of 16.7."]}, "run_times": {"this_property": ["r²SCAN single point with band energies, 6 runs (10 atoms, 288 k-points): from 15 s (bands at 217 k-points) to 23 s (bands at 892 k-points) on 16 vCPUs (AMD EPYC), summing to 1.9 min.", "BoltzTraP2, band interpolation and Boltzmann transport, 3 runs (10 atoms, 4 bands): from 9 s (217 irreducible k-points) to 19 s (1,784 irreducible k-points) on 4 vCPUs (Intel Xeon), summing to 41 s.", "Together these used 33 vCPU-minutes."]}}